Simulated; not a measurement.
{"property": "core-level binding energies and their shifts (XPS)", "surface": "α-cristobalite SiO₂(101) with 4.9 single silanols per nm²", "species": "What this step leaves on the surface.", "step": "Next cycle's ligand exchange, on α-cristobalite SiO₂(101) with 4.9 single silanols per nm²: first BCl₃ binds at O–H and loses Cl as HCl; then H₂O replaces the grafted group's Cl with OH, releasing HCl (twice); and in this step Hf(NMe₂)₄ binds at the grafted group's O–H and loses NMe₂ as HNMe₂", "equation": "B–O–H* + Hf(NMe₂)₄ → B–O–Hf(NMe₂)₃* + HNMe₂", "notation": "A star marks what is bound to the surface. The atoms before a grafted atom count the surface's hydrogens that its ligands have taken, and it may be bonded to more. NMe₂ is dimethylamido.", "molecules": ["BCl₃, boron trichloride", "H₂O, water", "Hf(NMe₂)₄, tetrakis(dimethylamido)hafnium (TDMAH)", "HNMe₂, dimethylamine"], "structure_from": "r²SCAN+rVV10 in our DFT code relaxed it, after a search with a learned potential. In that functional the step's energy is -1.42 eV, where a negative one is downhill. That doesn't show that the step occurs, and the product may have lower forms.", "series": ["Core levels after a step on α-cristobalite SiO₂(101) with 4.9 single silanols per nm²: first BCl₃ binds at O–H and loses Cl as HCl; then H₂O replaces the grafted group's Cl with OH, releasing HCl (twice); and in this step M(NMe₂)₄ binds at the grafted group's O–H and loses NMe₂ as HNMe₂, changing the central atom M", "Core levels after a step on α-cristobalite SiO₂(101) with 4.9 single silanols per nm²: first BCl₃ binds at O–H and loses Cl as HCl; then H₂O replaces the grafted group's Cl with OH, releasing HCl (twice); and in this step HfL₄ binds at the grafted group's O–H and loses L as HL, changing the ligand L", "Core levels after a step on α-cristobalite SiO₂(101) with 4.9 single silanols per nm², at a grafted M–OH: Hf(NMe₂)₄ binds at O–H and loses NMe₂ as HNMe₂, changing the hydroxide or amide that is grafted beneath"], "slab": "The slab was cut from the bulk crystal, with two sheets of tetrahedra. Its lowest layers are held at the bulk's places, and their cut bonds are capped with H. Its top was annealed with the learned potential PET-MAD-S 1.6, and r²SCAN+rVV10 then chose among several forms. Here its cell has 66 O, 32 Si, 34 H, B, Hf, 6 C and 3 N in all, on 1.63 nm², which makes 0.61 of the added species per nm².", "definition": "A binding energy is the energy that takes one electron out of that atom's core shell, with the other electrons relaxed and the nuclei held, as in the main line of an X-ray photoelectron spectrum (XPS). It counts from the clean face's vacuum level, with the substrate's own lines held where they are on the clean face, as spectra are aligned in practice. A measured spectrum counts from the sample's Fermi level, and so lies several eV lower, so it's the distances between the lines here, the substrate's included, that compare with one. A shift is this line less the other, so that a positive one is a higher binding energy. Its initial-state part is the change in the depth of the shell's Kohn–Sham level without a hole, and its final-state part is the rest, which is negative where the hole is better screened. Satellites, multiplets and vibrations are left out.", "method": "Plane-wave PAW DFT in VASP 6.6.1, in r²SCAN, HSE06 and PBEsol, all on that one structure, with a cutoff of 450 eV, real-space projectors, Gaussian smearing of 0.05 eV, the Γ point, and the Coulomb kernel cut off across the vacuum. The PAW files are O, Si_GW, H, B, Hf_sv_GW, C and N_GW. Each energy is the difference of two self-consistent total energies, with and without the hole (ΔSCF). The hole is spherical and has no spin, and the rest of the core is frozen. The runs have no spin. The electron leaves the slab. Our own classical correction turns the thin slab, with a hole in every cell, into a thick solid with one hole. It treats the hole as a charge in a layered dielectric (after Komsa and Pasquarello, Phys. Rev. Lett. 110, 095505, 2013), whose permittivity is the slab's own answer to a field in r²SCAN. With a hole the bands' fillings are held, with few or no empty bands, so VASP's warnings of too few bands and of their order are expected. The energy is minimised until a step gains under 3 meV, or for at most 16 steps (twice, if those still gain over 30), in PBEsol from the ground state's orbitals, and then in each other functional from the last one's. That aims at the state which grows out of the ground state, though where the hole pulls an empty level down, electrons can drift into it. Charges are Bader's, from critic2, and count the hole's own. They're only a rough guide to a shift, since a hole makes its atom's basin swell, and the border between two atoms of one element moves easily. So a species' gain of Bader electrons overstates what the hole draws from the slab, most of all where its atom is bonded to the surface. A bond here is a distance within about 0.4 Å of the sum of two covalent radii.", "scale": "The calculation gives only differences, so each functional is made to match one measured line of each element, which no shift depends on: Hf 4f7/2 at 14.2 eV from the Fermi level in hafnium (as given by the X-Ray Data Booklet), with HSE06 made to match r²SCAN on HfCl4 gas instead; B 1s at 199.98 eV in BCl3 gas (as given by Beach, 1985); O 1s at 539.9 eV in H2O gas (as given by Ozaki et al., 2016); N 1s at 405.52 eV in NH3 gas (as given by Jana and Herbert, 2023); C 1s at 290.84 eV in CH4 gas (as given by Wang and Chong, 2025); Si 2p3/2 at 107.1 eV in SiH4 gas (our estimate from the 107.3 eV that Ozaki et al., 2016 give for Si 2p, which we take for the doublet's centre). ", "known_errors": "Our lab check was on OH, water and small molecules on oxides, half of them on TiO₂. r²SCAN missed 14 measured shifts between two lines of one element in one sample by 0.30 eV on average, or 11% of their mean size (HSE06 by 0.31 eV and PBEsol by 0.29 eV), and by 1.1 at most, and had the right sign in 14 of the 14 of 0.2 eV or more. It missed 4 distances between lines of unlike elements by 0.34 eV on average, or 0.16% (HSE06 by 0.26 eV and PBEsol by 0.53 eV), and by 0.5 at most. That met our own marks. It had no case like this one, with such a species on this sort of substrate, so these values' errors may be larger. A transition metal's own line in a compound is less sure: r²SCAN missed 6 measured shifts of Ti, Cr, Fe and Co between gases by 0.45 eV on average, or 18% (HSE06 by 0.30 eV). The scale of Hf is set in a metallic crystal, and carries over to other materials less well. On such scales r²SCAN's binding energies of gases were off from measurements by -0.1 to +0.1 eV for Sn, -1.2 to -0.3 eV for Ti, -1.1 to -0.3 eV for Cr, +0.3 to +0.4 eV for Fe and +0.2 to +0.9 eV for Co (at most 0.3%), and no other element was tested. A distance between such a line and another element's has that error too, and shifts between like compounds should be surer. On the molecules by which we chose the PAW files, r²SCAN's shifts differed on average from those of all-electron PySCF, whose whole core relaxes, by 0.04 eV for Hf (2%; 3 molecules; 0.25 eV in the final-state part alone), 0.10 eV for B (3%; 5 molecules; 0.12 eV in the final-state part alone), 0.03 eV for O (2%; 8 molecules; 0.05 eV in the final-state part alone), 0.04 eV for N (1%; 8 molecules; 0.02 eV in the final-state part alone), 0.05 eV for C (1%; 10 molecules; 0.03 eV in the final-state part alone) and 0.18 eV for Si (7%; 6 molecules; 0.11 eV in the final-state part alone). In tests on a few insulators and semiconductors, a line moved by 0.03 eV on average and 0.16 at most with the holes twice as far apart, at the same coverage (21 holes, in PBEsol); by 0.03 eV on average and 0.10 at most with a thicker slab (9 holes, in PBEsol); by 0.01 eV on average and 0.08 at most with a finer k-mesh (15 holes, in PBEsol); by 0.03 eV on average and 0.13 at most with a cutoff of 600 eV and exact projectors (9 holes, in r²SCAN). Between our thin slabs of one compound, the distance of the substrate's own lines from each other varies by up to about 0.4 eV (0.7 in SrTiO₃). No shift of a surface species from a free molecule was checked against measurements, and such a one also has the error of the face's vacuum level. The lines are for this coverage, and include the field of the species in the other cells. In three PBEsol tests outside metals, a quarter of the coverage moved a line by 0.14 to 0.37 eV, or 14 to 27% of the species' change to the vacuum level. A line also depends on its structure: bonds 0.02 Å shorter moved one molecule's Hf 4f by 0.22 eV.", "substrate": {"about": "Its own lines are of a hole on one atom near the clean slab's middle, which is only 4 Å under its outermost atoms, moved by their initial-state shifts to the mean of that element's atoms there.", "binding_energy_eV": {"Si 2p3/2": {"r²SCAN": 108.64, "HSE06": 108.69, "PBEsol": 108.4}, "O 1s": {"r²SCAN": 537.97, "HSE06": 537.95, "PBEsol": 537.94}}, "electronic_permittivity_in_the_slab's_middle_in_r²SCAN": 2.2, "change_of_the_vacuum_level_from_the_clean_face's_in_r²SCAN_eV": -0.34}, "lines": [{"line": "Hf 4f7/2", "atom": "Hf1", "which_is": "Hf in C6H19BHfN3O2, bonded to 3 N and O, and to O of the surface", "atoms_like_it_with_itself": 1, "bond_lengths_ang": {"N": [2.03, 2.03, 2.03], "O": [2.06], "surface O": [2.52]}, "height_over_the_clean_face's_outermost_heavy_atom_ang": 1.9, "binding_energy_eV": {"r²SCAN": 20.86, "HSE06": 20.87, "PBEsol": 20.54}, "shifts": [{"from": "free Hf(NMe2)4's Hf bonded to 4 N", "eV": {"r²SCAN": 0.67, "HSE06": 0.68, "PBEsol": 0.63}, "initial-state_part_in_r²SCAN_eV": 1.12, "final-state_part_in_r²SCAN_eV": -0.45}], "in_r²SCAN": {"bader_charge_without_and_with_the_hole_e": [2.41, 2.43], "species'_gain_of_bader_electrons_with_the_hole": 0.1, "correction_for_the_hole's_images_already_included_eV": 2.31}}, {"line": "B 1s", "atom": "B2", "which_is": "B in C6H19BHfN3O2, bonded to 2 O, and to O of the surface", "atoms_like_it_with_itself": 1, "bond_lengths_ang": {"O": [1.35, 1.38], "surface O": [1.37]}, "height_over_the_clean_face's_outermost_heavy_atom_ang": 0.6, "doubt": "Its energy was slow to settle, probably as electrons drifted into a level that the hole pulls down. So every functional's value may include some or all of that transfer, and a measured line may be split, or lie higher. ", "binding_energy_eV": {"r²SCAN": 198.29, "HSE06": 198.26, "PBEsol": 198.22}, "shifts": [{"from": "free BCl3's B bonded to 3 Cl", "eV": {"r²SCAN": -1.69, "HSE06": -1.72, "PBEsol": -1.76}, "initial-state_part_in_r²SCAN_eV": -1.63, "final-state_part_in_r²SCAN_eV": -0.06}], "in_r²SCAN": {"bader_charge_without_and_with_the_hole_e": [2.37, 2.1], "species'_gain_of_bader_electrons_with_the_hole": 0.43, "correction_for_the_hole's_images_already_included_eV": 2.19}}, {"line": "O 1s", "atom": "O3", "which_is": "O in C6H19BHfN3O2, bonded to B and Hf", "atoms_like_it_with_itself": 1, "bond_lengths_ang": {"B": [1.35], "Hf": [2.06]}, "hydrogen_bonds": ["accepted from O, 1.69 Å from the H"], "height_over_the_clean_face's_outermost_heavy_atom_ang": 0.9, "binding_energy_eV": {"r²SCAN": 536.83, "HSE06": 536.83, "PBEsol": 536.88}, "shifts": [{"from": "the substrate's own line", "eV": {"r²SCAN": -1.15, "HSE06": -1.13, "PBEsol": -1.06}, "initial-state_part_in_r²SCAN_eV": -0.65, "final-state_part_in_r²SCAN_eV": -0.5}, {"from": "free H2O's O bonded to 2 H", "eV": {"r²SCAN": -3.07, "HSE06": -3.07, "PBEsol": -3.02}, "initial-state_part_in_r²SCAN_eV": -0.07, "final-state_part_in_r²SCAN_eV": -3.0}], "in_r²SCAN": {"bader_charge_without_and_with_the_hole_e": [-1.51, -0.87], "species'_gain_of_bader_electrons_with_the_hole": 0.14, "correction_for_the_hole's_images_already_included_eV": 2.21}}, {"line": "N 1s", "atom": "N4", "which_is": "N in C6H19BHfN3O2, bonded to 2 C and Hf", "atoms_like_it_with_itself": 3, "bond_lengths_ang": {"C": [1.45, 1.45], "Hf": [2.03]}, "height_over_the_clean_face's_outermost_heavy_atom_ang": 3.7, "binding_energy_eV": {"r²SCAN": 402.93, "HSE06": 402.98, "PBEsol": 403.11}, "shifts": [{"from": "free Hf(NMe2)4's N bonded to 2 C and Hf", "eV": {"r²SCAN": -0.03, "HSE06": -0.02, "PBEsol": -0.02}, "initial-state_part_in_r²SCAN_eV": 0.47, "final-state_part_in_r²SCAN_eV": -0.5}], "in_r²SCAN": {"bader_charge_without_and_with_the_hole_e": [-1.29, -1.2], "species'_gain_of_bader_electrons_with_the_hole": 0.09, "range_of_the_like_atoms'_initial-state_shifts_from_this_one_eV": [-0.03, 0.16], "correction_for_the_hole's_images_already_included_eV": 2.39}}, {"line": "C 1s", "atom": "C5", "which_is": "C in C6H19BHfN3O2, bonded to 3 H and N", "atoms_like_it_with_itself": 6, "bond_lengths_ang": {"H": [1.09, 1.1, 1.1], "N": [1.45]}, "height_over_the_clean_face's_outermost_heavy_atom_ang": 5.0, "binding_energy_eV": {"r²SCAN": 290.76, "HSE06": 290.77, "PBEsol": 290.74}, "shifts": [{"from": "free Hf(NMe2)4's C bonded to 3 H and N (the mean of 8 such atoms, at 290.92 eV in r²SCAN, which lie from 290.85 to 290.98)", "eV": {"r²SCAN": -0.16, "HSE06": -0.17, "PBEsol": -0.15}, "initial-state_part_in_r²SCAN_eV": 0.31, "final-state_part_in_r²SCAN_eV": -0.47}], "in_r²SCAN": {"bader_charge_without_and_with_the_hole_e": [0.39, -0.72], "species'_gain_of_bader_electrons_with_the_hole": 0.08, "range_of_the_like_atoms'_initial-state_shifts_from_this_one_eV": [-0.17, 0.21], "correction_for_the_hole's_images_already_included_eV": 2.48}}, {"line": "O 1s", "atom": "O6", "which_is": "O in C6H19BHfN3O2, bonded to H and B", "atoms_like_it_with_itself": 1, "bond_lengths_ang": {"H": [0.96], "B": [1.38]}, "hydrogen_bonds": ["accepted from O, 1.91 Å from the H"], "height_over_the_clean_face's_outermost_heavy_atom_ang": 1.3, "binding_energy_eV": {"r²SCAN": 538.84, "HSE06": 538.84, "PBEsol": 538.82}, "shifts": [{"from": "the substrate's own line", "eV": {"r²SCAN": 0.87, "HSE06": 0.88, "PBEsol": 0.88}, "initial-state_part_in_r²SCAN_eV": 0.36, "final-state_part_in_r²SCAN_eV": 0.51}, {"from": "free H2O's O bonded to 2 H", "eV": {"r²SCAN": -1.06, "HSE06": -1.06, "PBEsol": -1.08}, "initial-state_part_in_r²SCAN_eV": 0.95, "final-state_part_in_r²SCAN_eV": -2.01}], "in_r²SCAN": {"bader_charge_without_and_with_the_hole_e": [-1.41, -0.84], "species'_gain_of_bader_electrons_with_the_hole": 0.13, "correction_for_the_hole's_images_already_included_eV": 2.21}}, {"line": "O 1s", "atom": "O7", "which_is": "surface O bonded to H and Si, and to Hf of the species", "atoms_like_it_with_itself": 1, "bond_lengths_ang": {"H": [0.97], "Si": [1.65], "species Hf": [2.52]}, "height_over_the_clean_face's_outermost_heavy_atom_ang": -0.2, "binding_energy_eV": {"r²SCAN": 538.67, "HSE06": 538.68, "PBEsol": 538.55}, "shifts": [{"from": "the substrate's own line", "eV": {"r²SCAN": 0.7, "HSE06": 0.72, "PBEsol": 0.61}, "initial-state_part_in_r²SCAN_eV": 0.74, "final-state_part_in_r²SCAN_eV": -0.04}], "in_r²SCAN": {"bader_charge_without_and_with_the_hole_e": [-1.49, null], "correction_for_the_hole's_images_already_included_eV": 2.14}}, {"line": "O 1s", "atom": "O8", "which_is": "surface O bonded to Si, and to B of the species", "atoms_like_it_with_itself": 1, "bond_lengths_ang": {"Si": [1.62], "species B": [1.37]}, "height_over_the_clean_face's_outermost_heavy_atom_ang": -0.3, "binding_energy_eV": {"r²SCAN": 537.92, "HSE06": 537.91, "PBEsol": 537.91}, "shifts": [{"from": "the substrate's own line", "eV": {"r²SCAN": -0.06, "HSE06": -0.04, "PBEsol": -0.04}, "initial-state_part_in_r²SCAN_eV": -0.09, "final-state_part_in_r²SCAN_eV": 0.03}], "in_r²SCAN": {"bader_charge_without_and_with_the_hole_e": [-1.61, -0.9], "correction_for_the_hole's_images_already_included_eV": 2.11}}], "agreement_of_the_functionals": {"shifts_whose_sign_they_agree_on": 8, "shifts_whose_sign_they_disagree_on": 0, "other_shifts_within_0.1_eV_of_zero_in_one_or_more": 2, "their_mean_span": "0.05 eV, or 5% of the shifts' mean size"}, "clean_face's_top_atoms'_binding_energies_in_r²SCAN_eV": ["O bonded to H and Si, 0.3 Å deep: 538.52", "O bonded to 2 Si, 1.3 Å deep: 538.13", "O bonded to 2 Si, 1.9 Å deep: 538.04", "O bonded to 2 Si, 2.9 Å deep: 537.98"], "structure": {"about": "In Å, with z along the outward normal. The atoms with lines are numbered, and the rest of the species and the slab's nearest atoms follow.", "cell_ang": [[12.857, 0.0, 0.0], [-2.052, 12.692, 0.0], [0.0, 0.0, 24.0]], "atoms": ["Hf1 0.00 0.00 0.00", "B2 -1.59 2.61 -1.28", "O3 -0.71 1.61 -1.06", "N4 -0.76 0.69 1.76", "C5 -0.12 0.65 3.06", "O6 -1.56 3.81 -0.59", "O7 1.19 -0.56 -2.15", "O8 -2.55 2.56 -2.26", "H -0.86 3.84 0.06", "C -0.45 -2.97 -0.85", "N -0.94 -1.79 -0.16", "C -2.21 -2.09 0.48", "H -1.12 -3.27 -1.67", "H 0.54 -2.81 -1.27", "H -0.38 -3.83 -0.16", "H -2.59 -1.22 1.02", "H -2.10 -2.90 1.21", "H -2.97 -2.40 -0.25", "C 2.70 -1.37 0.82", "N 1.95 -0.16 0.54", "C 2.70 1.04 0.87", "H 2.12 -2.25 0.53", "H 2.93 -1.46 1.89", "H 3.65 -1.39 0.27", "H 2.11 1.94 0.67", "H 2.98 1.06 1.94", "H 3.63 1.11 0.29", "C -2.10 1.23 1.85", "H 0.89 0.24 2.98", "H -0.05 1.65 3.50", "H -0.69 0.02 3.76", "H -2.60 1.23 0.88", "H -2.72 0.65 2.54", "H -2.09 2.27 2.22", "H 2.06 -0.41 -1.75", "Si -2.58 1.90 -3.73", "Si 1.14 -1.21 -3.67", "H 0.69 2.44 -1.53", "H -2.29 5.36 -1.44", "H 4.97 -1.31 -1.86", "O -4.52 -3.55 -1.92", "O -1.96 2.98 -4.78", "O 4.73 -0.37 -1.90", "O -4.09 1.50 -4.12", "O -0.37 -1.63 -4.00", "O 1.72 -0.11 -4.71", "O 1.42 3.05 -1.77", "O -1.72 0.54 -3.79", "O 2.02 -2.56 -3.74", "O -3.72 7.61 -3.68", "O -2.87 -1.82 -3.23", "H -4.17 -4.44 -1.78", "O -2.79 6.10 -1.83", "O -1.14 7.75 -3.21", "Si -2.41 6.74 -3.27", "O -0.02 4.38 -3.60", "Si -4.15 -2.82 -3.33", "Si -1.16 4.39 -4.75"]}, "run_times": ["the ground state of a slab in VASP, in PBEsol and then r²SCAN and then HSE06, with its answer to a field (143 atoms): 1,576 s on 16 vCPUs (AMD EPYC).", "a core hole of a slab in VASP, in PBEsol and then r²SCAN and then HSE06, 8 runs (143 atoms): 865 to 1,671 s each on 16 vCPUs (AMD EPYC, Intel Xeon)."]}